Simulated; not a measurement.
{"formula": "Sc5Mg2Cu2Ag", "space_group": "P4/mbm", "property": "Bader charges", "method": {"name": "r²SCAN, with Bader's analysis of the density", "program": "our DFT code", "known_error": "In our tests on over 100 crystals, our DFT code's and VASP's mean charges of an element differed by 0.01 e in the median, and by about 0.3 e at most, in perchlorates, where our DFT code's match a calculation with all the electrons."}, "notes": ["A Bader charge is not an oxidation state: in a salt it's usually smaller, and in an alloy it also counts how the atoms share the space.", "Our own script averages the atoms' charges, and gives any maximum of the density on a bond between two like atoms of a non-metal or metalloid to those atoms.", "Electrons between the atoms, as in an electride, count as an atom's unless the density has a maximum there."], "values": {"mean_charges_e": {"Sc": 1.33, "Mg": 0.59, "Cu": -2.73, "Ag": -2.36}, "mean_basin_volumes_Å3": {"Sc": 14.3, "Mg": 16.9, "Cu": 34.2, "Ag": 35.8}}, "structure": {"cell": {"a": 11.122, "c": 3.391}, "sites": [["Sc", "2c", 0, 0.5, 0.5], ["Sc", "8j", 0.0649, 0.2028, 0.5], ["Mg", "4g", 0.1761, 0.6761, 0], ["Cu", "4g", 0.3712, 0.8712, 0], ["Ag", "2a", 0, 0, 0]], "relaxed_in": "r²SCAN", "starting_structure": "a calculated one from the Alexandria database"}, "ground_state": {"method": "r²SCAN", "program": "our DFT code", "energy_above_hull_meV_per_atom": 52, "magnetic_order": "none"}, "run_times": {"this_property": ["Our DFT code, r²SCAN single point with Bader charges (20 atoms, 256 k-points): 24 s on 16 vCPUs (Intel Xeon)."]}}